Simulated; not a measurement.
{"formula": "Mg6IrZn", "space_group": "I4/mmm", "property": "Mössbauer parameters", "of": {"nucleus": "193Ir"}, "method": {"name": "r²SCAN", "program": "dft", "known_error": "These runs use's own PAW data, which differ from the ground state's."}, "notes": ["Spin–orbit coupling is left out, which can move the gradients at and beside Ir. In our tests it moved some heavy elements' by next to nothing, and Bi's in Bi₂Se₃ by over half.", "The line was fitted to shifts from −2.26 to +0.26 mm/s, so one outside that range may be further off."], "structure": {"cell": {"a": 4.526, "c": 14.634}, "sites": [["Mg", "4e", 0, 0, 0.2438], ["Mg", "8g", 0, 0.5, 0.1039], ["Ir", "2a", 0, 0, 0], ["Zn", "2b", 0, 0, 0.5]], "relaxed_in": "r²SCAN", "starting_structure": "a calculated one from the Alexandria database"}, "values": {"sites": {"Ir": {"isomer_shift_mm_per_s": 0.36, "quadrupole_splitting_mm_per_s": -0.97, "Vzz_1e21_V_per_m2": -6.27, "asymmetry": 0, "Vzz_axis": "along c"}}}, "ground_state": {"method": "r²SCAN", "program": "dft", "energy_above_hull_meV_per_atom": 78, "magnetic_order": "none"}, "notes_on_the_results": {"notes": ["The parameters are for atoms at rest. Velocities are for the γ ray of 73 keV. The splitting has the sign of eQVzz, for the ground level's tabulated quadrupole moment Q of +751 mb (Stone, IAEA, INDC(NDS)-0833, 2021).", "By Löwdin's projections in the DFT code, Ir's d orbitals hold 8.79 electrons, and dxy + dx²−y² − (dxz + dyz)/2 − dz² is −0.04, with z along the axis of Vzz. These counts move charge from anions to cations, so they compare only between sites with like neighbours, and to about 0.03 electron. A positive imbalance makes Vzz more positive, but uneven p orbitals, which aren't counted, often outweigh it.", "The isomer shift is against Ir metal, from the density at the nucleus by a straight line that is fitted to the measured shifts of 7 sites. So few sites make the known error itself unsure, and five of them are complex ions, which we calculated in salts of our own choice."]}, "run_times": {"this_property": ["r²SCAN single point with electric field gradients (8 atoms, 2,700 k-points): 81 s on 4 vCPUs (Intel Xeon).", "r²SCAN single point with electric field gradients on a coarser k-mesh as a check (8 atoms, 1,200 k-points): 26 s on 4 vCPUs (Intel Xeon).", "r²SCAN single point (8 atoms, 576 k-points): 20 s on 4 vCPUs (Intel Xeon).", "Together these used 8.5 vCPU-minutes."]}}